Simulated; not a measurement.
{"formula": "BaMgIn", "space_group": "Imm2", "property": "electric field gradients and quadrupole couplings", "method": {"name": "r²SCAN", "program": "dft", "known_error": "In our tests on 74 crystals, none a known magnet or with a U, 83 quadrupole couplings lay typically 10% from the measured ones, but small ones can be far off, and in four salts with nearly degenerate d orbitals Fe's Mössbauer splittings were mostly 1.6 to 3 times too large."}, "notes": ["The gradients are for atoms at rest. Vzz is the tensor's principal value of largest size. A coupling is the size of eQVzz/h, for the isotope's tabulated quadrupole moment Q (Stone, IAEA, INDC(NDS)-0833, 2021). A site's number counts its element's sites in the structure's order.", "Spin–orbit coupling is left out, which can move the gradients at and beside In. In our tests it moved some heavy elements' by next to nothing, and Bi's in Bi₂Se₃ by over half.", "The gradients are those of the magnetic state, whose order, uneven filling of the orbitals or slight distortion can give a site a gradient or an asymmetry that the structure's symmetry forbids. Where it makes a site's atoms differ, the largest is given. An NQR line leaves out the hyperfine field of that order, which would split it."], "caution": "Some of these results are doubtful; see the notes after them.", "structure": {"cell": {"a": 5.296, "b": 8.628, "c": 8.883}, "sites": [["Ba", "2a", 0, 0, 0], ["Ba", "2b", 0, 0.5, 0.0856], ["Mg", "4d", 0, 0.199, 0.3808], ["In", "4d", 0, 0.3131, 0.711]], "relaxed_in": "r²SCAN", "starting_structure": "a calculated one from the Open Quantum Materials Database"}, "values": {"sites": {"Ba1": {"Vzz_1e21_V_per_m2": 5.01, "asymmetry": 0.13, "isotope": "137Ba", "quadrupole_coupling_size_MHz": 28.6, "highest_NQR_line_MHz": 14.3}, "Ba2": {"Vzz_1e21_V_per_m2": -4.13, "asymmetry": 0.74, "isotope": "137Ba", "quadrupole_coupling_size_MHz": 23.6, "highest_NQR_line_MHz": 12.8}, "Mg": {"Vzz_1e21_V_per_m2": 1.75, "asymmetry": 0.17, "isotope": "25Mg", "quadrupole_coupling_size_MHz": 8.42, "highest_NQR_line_MHz": 2.51}, "In": {"Vzz_1e21_V_per_m2": 7.41, "asymmetry": 0.18, "Vzz_axis": "towards a neighbouring In", "isotope": "115In", "quadrupole_coupling_size_MHz": 138, "highest_NQR_line_MHz": 23.0}}}, "ground_state": {"method": "r²SCAN", "program": "dft", "energy_above_hull_meV_per_atom": 33, "magnetic_order": "ferromagnetic", "kind_of_order_is_decided_in_this_method": false}, "notes_on_the_results": {"notes": ["By Löwdin's projections, In's p orbital along the axis of Vzz holds 0.79 electrons, and the two across it 1.00 each on average. These counts move charge from anions to cations, so they compare only between sites with like neighbours, and to about 0.03 electron. In our tests such counts followed large changes of a gradient, but not always those of about 10%.", "At Ba1, Ba2 and Mg, a coarser mesh of k-points may change the gradient by up to a quarter, or by 0.04 × 10²¹ V/m² where it is small.", "The remaining notes are on the crystal's structure and ground state.", "The crystal lies 33 meV per atom above another structure of this formula, one from Alexandria in space group P4/nmm.", "The magnetic order is undecided, since no order with opposed spins was tried. DFT often gives a metal weak moments that the real one lacks, so this one's may not be real."]}, "run_times": {"this_property": ["r²SCAN single point with electric field gradients, 2 runs (6 atoms, spin-polarised): 59 s (1,008 k-points) and 2.4 min (2,048 k-points) on 16 vCPUs (Intel Xeon).", "r²SCAN single point (6 atoms, 500 k-points, spin-polarised): 44 s on 16 vCPUs (Intel Xeon).", "Together these used 65 vCPU-minutes."]}}